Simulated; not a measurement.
{"step": "Rh(CH2CHCHCH2)(Cp)* → Rh(CH2CHCHCH2)* + (Cp)*", "abbreviations": {"Cp": "cyclopentadienyl, C5H5"}, "face": "Rh(111)", "about": "Part of a network of reactions for the thermal atomic layer deposition of Rh on itself. The slab was cut from the crystal at rev-vdW-DF2's lattice (a = 3.811 Å), and is 6.6 Å thick, with its lowest 50% of atoms held. In rev-vdW-DF2's tests of this slab with Cl, CO and an adatom, a finer k-mesh than the energies' moved an energy of adsorption by up to 0.01 eV (0.6%), a wider cell (where the site was the same) by 0.04 eV (2.1%), and more held layers by 0.06 eV (3.0%), where the percentages are of those energies' mean size. The clean slab has no moment in rev-vdW-DF2, but r²SCAN+rVV10 has a magnetic state that is 3 meV an atom lower, which isn't used.", "method": "Plane-wave PAW DFT in our DFT code. rev-vdW-DF2 made the structures and vibrations, from starts that learned potentials proposed, and r²SCAN+rVV10, optB88-vdW and RPBE are single points on those structures. optB88-vdW is close kin to rev-vdW-DF2, so their agreement shows little, and RPBE has no dispersion, so it binds large fragments too weakly. A star marks what is adsorbed. Each fragment is alone in its cell on a clean face, where a film that grows is crowded and rough. Energies are electronic, with no zero-point energy unless they say so. The slab is Rh100, with its lowest 50 atoms held, in a cell of 1.57 nm² by 25 Å, with a dipole correction. Its k-mesh is 2×2 shifted for structures and 3×3 for energies, which are extrapolated from a Gaussian smearing of 0.2 eV. Each energy had a search for lower electronic states. rev-vdW-DF2's also tested for a magnet, and the other methods have spin only where it found one. Wavenumbers are with the slab held still, so by the reduced mass the stretch of a bond to one of its atoms is too low, by up to about half where that atom is much the lighter. Reactants and products are each at their lowest found, and apart, from runs that aren't among those timed here. For a metal complex that any cycle doses, a whole silane, H2, O2, O3 and N2O, that is only among the forms in which it lands from the gas. Free molecules and solids were relaxed in rev-vdW-DF2 too, in cells and meshes of their own, and each method has one cutoff for them and the slab. Atoms count as bonded within 1.22 times the sum of their covalent radii plus 0.1 Å, and hollows of different stacking aren't told apart.", "search": "The learned potential PET-MAD began 32 scans, and refined the lowest, which it also tried at 24 other places. Another learned potential climbed from 32 copies of the lowest tops. DFT tried 2 of the lowest paths, and a lower one may exist. Moves between sites and conformers are taken to be faster than the step. One calculator jumped between all these structures, which is the likely cause of any warning on its trajectory's energy.", "known_errors": ["Against 15 barriers of small molecules on Ru, Rh, Ir and NiAl, derived from measurements (three are those of functionals that match molecular beams, one of them RPBE), the mean absolute error was 0.41 eV (46% of the mean size) in rev-vdW-DF2, 0.50 (55%) in r²SCAN+rVV10, 0.35 (39%) in optB88-vdW and 0.16 (18%) in RPBE. On average rev-vdW-DF2 put the 7 from the gas 0.56 eV (77%) too low, the 5 splittings on the surface 0.29 eV (31%) too low and the 3 recombinations 0.28 eV (22%) too high. In rev-vdW-DF2, 29 differences between them of over 0.2 eV (0.87 on average) were 58% off, and 86% had the right sign. So rev-vdW-DF2 missed our pass mark (0.2 eV and 25%, with differences under 50% off and 85% right in sign). RPBE met it. Trends between faces are barely tested. No measured case had a halogen, a precursor or a large ligand, or was on Mo or a silicide.", "In all 26 whole reactions that were checked against tabulated enthalpies (of metal halides, carbonyls and RuO₄), all four methods put the way from the gaseous precursor to the film too far uphill, by a mean 1.6 to 1.9 eV a molecule (47% to 57% of the mean size). Their spread doesn't show this error, and how it's shared among the steps is unknown.", "A random 162 steps were searched again on PET-MAD alone, about three times as hard and from another seed. In rev-vdW-DF2 its top was over 0.1 eV lower (about 14% of a typical barrier) in 24, and that much higher in 11. Only 10 of the lower ones were converged saddles that lead to the products, and those were at most 0.5 eV lower.", "As a test of the program alone, VASP made r²SCAN+rVV10 single points on the same structures for 1099 steps of smaller fragments without spin. Its barriers differed from our DFT code's by a mean 0.004 eV (0.6% of their mean size), and by at most 0.03."], "outcome": "The top is a saddle that was converged on DFT's forces, with a negative curvature along its mode. DFT relaxations from its two sides gave the structures before and after it. Those could stop at 0.05 eV/Å, so either may be a shelf and no true minimum.", "top_above_the_reactants_eV": {"rev-vdW-DF2": 0.0, "r²SCAN+rVV10": 0.0, "optB88-vdW": -0.02, "RPBE": -0.03, "range": "0.03 eV, of values near zero (0.02 eV without RPBE)"}, "top_above_the_free_molecule_eV": {"rev-vdW-DF2": -2.83, "r²SCAN+rVV10": -3.29, "optB88-vdW": -2.82, "RPBE": -0.6, "range": "2.69 eV, 113% of their mean size (0.47 eV without RPBE)", "signs": "agree"}, "reaction_energy_eV": {"rev-vdW-DF2": -0.59, "r²SCAN+rVV10": -0.69, "optB88-vdW": -0.6, "RPBE": -0.5, "range": "0.19 eV, 32% of their mean size (0.10 eV without RPBE)", "signs": "agree"}, "rates": {"about": "By transition-state theory, at kT/h over the highest in free energy of the top and the two sides, with no tunnelling, diffusion or count of equivalent paths. Where two fragments meet, a constant is per site, and is to be multiplied by both coverages. The adsorbate's atoms vibrate harmonically on a rigid slab, with imaginary modes and those under 50 cm⁻¹ raised to that, which understates the entropy of what is loosely bound.", "°C": [200, 300, 400], "forward": {"rev-vdW-DF2_zero_point_change_to_the_top_eV": 0.0, "rev-vdW-DF2_prefactor_over_the_top_at_300_°C_per_s": "2.0e+12", "log10_rate_constant_per_s": {"rev-vdW-DF2": [12.3, 12.3, 12.3], "r²SCAN+rVV10": [12.3, 12.3, 12.3], "optB88-vdW": [12.5, 12.5, 12.4], "RPBE": [12.6, 12.6, 12.5], "range": [0.3, 0.3, 0.2], "range_without_RPBE": [0.2, 0.2, 0.1]}}, "backward": {"rev-vdW-DF2_zero_point_change_to_the_top_eV": -0.01, "rev-vdW-DF2_prefactor_over_the_top_at_300_°C_per_s": "3.5e+12", "log10_rate_constant_per_s": {"rev-vdW-DF2": [6.3, 7.4, 8.1], "r²SCAN+rVV10": [5.2, 6.5, 7.4], "optB88-vdW": [6.4, 7.5, 8.3], "RPBE": [7.5, 8.4, 9.0], "range": [2.3, 1.9, 1.6], "range_without_RPBE": [1.2, 1.0, 0.9]}}, "from_the_gas": {"about": "Of an ideal gas that is trapped at every collision, and then either leaves or takes this step, on 15 sites a nm².", "collisions_per_site_and_s_at_10_Pa": [5400.0, 4900.0, 4500.0], "log10_chance_per_collision": {"rev-vdW-DF2": [0.0, 0.0, 0.0], "r²SCAN+rVV10": [0.0, 0.0, 0.0], "optB88-vdW": [0.0, 0.0, 0.0], "RPBE": [0.0, -0.3, -0.8], "range": [0.0, 0.3, 0.8], "range_without_RPBE": [0.0, 0.0, 0.0]}}}, "in_rev-vdW-DF2": {"apart": {"Rh(CH2CHCHCH2)(Cp)*": "Rh to 3 Rh; C to 1 Rh (×5)", "Rh(CH2CHCHCH2)*": "Rh to 3 Rh; C to 1 Rh (×2)", "(Cp)*": "C to 1 Rh (×5)"}, "along_the_path": {"before": {"eV_against_the_top_on_the_structures_mesh": 0.0, "parting_Rh1–C14_Å": 2.51, "bonded": "Rh to 3 Rh; C to 1 Rh (×5)"}, "top": {"eV_against_the_top_on_the_structures_mesh": 0.0, "parting_Rh1–C14_Å": 2.68, "bonded": "Rh to 3 Rh; C to 1 Rh (×5)"}, "after": {"eV_against_the_top_on_the_structures_mesh": -0.44, "parting_Rh1–C14_Å": 3.76, "bonded": "Rh to 3 Rh; C to 1 Rh (×5)"}}, "at_the_top": {"bonds_to_the_slab_Å": {"Rh1–Rh(s)": [2.54, 2.61, 2.77], "C12–Rh(s)": [2.19], "C14–Rh(s)": [2.12], "C16–Rh(s)": [2.15], "C18–Rh(s)": [2.2], "C20–Rh(s)": [2.19]}, "own_bonds_Å": {"Rh1–C2": 2.23, "Rh1–C5": 2.14, "C2–C5": 1.41, "Rh1–C7": 2.14, "C5–C7": 1.44, "Rh1–C9": 2.18, "C7–C9": 1.41, "C12–C14": 1.49, "C14–C16": 1.48, "C16–C18": 1.44, "C12–C20": 1.43, "C18–C20": 1.48}, "bader_charge_e": 0.07, "bader_charges_e": {"Rh1": 0.28, "C2": -0.1, "C5": -0.05, "C7": -0.06, "C9": -0.09, "C12": -0.08, "C14": -0.11, "C16": -0.09, "C18": -0.09, "C20": -0.09}, "work_function_eV": {"clean": 5.42, "with_it": 4.4}, "d_band_centre_of_the_bonded_atoms_when_clean_eV": -1.77, "largest_move_of_a_slab_atom_Å": 0.19, "wavenumbers_cm-1": "9 50 67 79 98 123 128 139 166 266 289 317 338 360 376 420 442 563 570 596 699 720 747 749 779 786 822 871 873 885 901 905 910 922 943 954 988 1013 1033 1034 1041 1173 1175 1215 1233 1288 1325 1346 1365 1412 1467 1477 2641 3017 3027 3030 3044 3074 3081 3087 3095 3112 3114", "structure_Å": "Rh1 0.00 0.00 2.12; C2 0.79 1.18 3.84; H3 1.69 1.78 3.71; H4 0.83 0.44 4.65; C5 -0.44 1.69 3.36; H6 -0.48 2.67 2.89; C7 -1.60 0.84 3.26; H8 -2.49 1.24 2.76; C9 -1.50 -0.53 3.61; H10 -2.31 -1.19 3.31; H11 -0.90 -0.86 4.46; C12 3.55 -0.91 2.20; H13 3.71 0.09 2.60; C14 2.20 -1.53 2.16; H15 1.46 -1.17 2.92; C16 2.43 -3.00 2.16; H17 1.68 -3.70 2.55; C18 3.84 -3.25 2.17; H19 4.30 -4.16 2.54; C20 4.54 -1.95 2.19; H21 5.55 -1.84 2.59; Rh(s) 1.63 -1.08 0.16; Rh(s) 0.32 1.31 -0.04; Rh(s) -1.07 -1.14 0.02; Rh(s) 4.38 -1.09 0.18; Rh(s) 3.01 -3.48 0.15"}}, "notes": ["Whatever has over nine atoms other than H is in a wider cell than the rest. Each energy is taken against its own cell's clean slab."], "doubts": ["Some of these results are doubtful; see the notes after them."], "notes_on_the_results": {"doubts": ["Rh(CH2CHCHCH2)(Cp)* has a ring that lies on the slab, and holds its Rh by only one carbon, so it's well on the way to splitting.", "On a rigid slab the saddle has no imaginary mode, so its lowest one is left out of the rates."]}, "run_times": ["a search for a fragment's poses with the learned potential PET-MAD (121 atoms): 1,165 s on 16 vCPUs (AMD EPYC).", "a search for a step's saddles with the learned potential PET-MAD (121 atoms): 2,222 s on 16 vCPUs (Intel Xeon).", "rev-vdW-DF2 search for a saddle and its ends in our DFT code, with the learned potential PET-MAD choosing the steps (121 atoms): 7,541 s on 16 vCPUs (Intel Xeon).", "rev-vdW-DF2 relaxation of a slab in our DFT code (100 atoms): 59 s on 16 vCPUs (AMD EPYC).", "rev-vdW-DF2 single point on a slab in our DFT code, with a search for lower electronic states, 3 runs (100 to 121 atoms): 37 to 903 s each on 16 vCPUs (AMD EPYC).", "r²SCAN+rVV10 single point on a slab in our DFT code, with a search for lower electronic states, 2 runs (100 to 121 atoms): 352 to 468 s each on 16 vCPUs (AMD EPYC).", "optB88-vdW single point on a slab in our DFT code, with a search for lower electronic states, 2 runs (100 to 121 atoms): 75 to 429 s each on 16 vCPUs (AMD EPYC, Intel Xeon).", "RPBE single point on a slab in our DFT code, with a search for lower electronic states, 2 runs (100 to 121 atoms): 57 to 116 s each on 16 vCPUs (AMD EPYC).", "searches for saddles and their ends with a learned potential, and not DFT (121 atoms): 22 s on one shared H100.", "rev-vdW-DF2 force constants of an adsorbate by finite differences in our DFT code, 4 runs (121 atoms): 1,065 to 2,571 s each on 16 vCPUs (AMD EPYC, Intel Xeon)."]}